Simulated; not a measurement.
{"formula": "Ba3TaNb4O15", "space_group": "P4/mbm", "property": "orbital make-up of the electronic states", "method": {"name": "r²SCAN, with Löwdin's projections of the states", "program": "our DFT code", "known_error": "In our tests on 61 crystals, our DFT code and VASP agreed within 0.05 eV on a centre and 1 point on a share nine times in ten, but another choice of orbitals often changes a share by 10 to 60% of itself, and typically moves a centre by 0.1 eV, or by 0.3 for an early metal's d and 0.7 for a metal's p."}, "notes": ["Our DFT code projects the states on free atoms' orbitals, made orthogonal by Löwdin's method, and our own script averages over energy, so counts and shares are approximate.", "A shell's centre is the mean energy of the middle 80% of its filled states, over all its element's atoms, and its marks are the means around their 10% and 90% points. Its count includes its share of the bonds, so a formally empty shell has one too.", "What a shell has below the lowest energy that is counted, as in the 2s bands of N, O and F, is left out, so its count can be short.", "Energies are from the Fermi level, and states are counted down to −12 eV, or −17 for Ba 5p. A shell may have gaps between its marks, so its centre is a mean and needn't be a level. Weight in a distant band can pull a mark far out, and the centre too.", "Densities of states are of both spins, and are converged to about 5%, except beside narrow peaks and in dips. Those at the Fermi level are averaged over about 0.1 eV, so beside a steep edge they take in its tail.", "The rest of the states lies in shells that aren't named, such as most elements' outer s, or in no orbital, as between the atoms. Most metals' empty p shells aren't projected on, so their neighbours' counts and shares take in part of that weight.", "The empty d shell of Ba is projected on for the shares, and not for the counts.", "The d shell of Ba is wide enough to take in part of the neighbours' states, so its weight at the Fermi level can be too high.", "These states are calculated without spin–orbit coupling, which would split Ba 5p and Ta 5d."], "caution": "The crystal's structure or ground state is in some doubt; see the notes after the results.", "structure": {"cell": {"a": 12.647, "c": 3.986}, "sites": [["Ba", "2a", 0, 0, 0], ["Ba", "4g", 0.1696, 0.6696, 0], ["Ta", "2c", 0, 0.5, 0.5], ["Nb", "8j", 0.0775, 0.213, 0.5], ["O", "2d", 0, 0.5, 0], ["O", "4h", 0.2809, 0.7809, 0.5], ["O", "8i", 0.0775, 0.2089, 0], ["O", "8j", 0.0073, 0.6559, 0.5], ["O", "8j", 0.0695, 0.8601, 0.5]], "relaxed_in": "r²SCAN", "starting_structure": "a calculated one from the Materials Project"}, "values": {"filled_shells": {"Ba 5p": {"electrons_per_atom": 5.9, "centre_eV": -13.54, "lower_mark_eV": -14.0, "upper_mark_eV": -11.8}, "Ta 5d": {"electrons_per_atom": 2.3, "centre_eV": -6.57, "lower_mark_eV": -8.0, "upper_mark_eV": -4.7}, "Nb 4d": {"electrons_per_atom": 2.6, "centre_eV": -6.28, "lower_mark_eV": -7.9, "upper_mark_eV": -2.7}, "O 2p": {"electrons_per_atom": 4.9, "centre_eV": -5.13, "lower_mark_eV": -7.3, "upper_mark_eV": -3.5}}, "states_at_the_fermi_level_per_eV_per_atom": 0.083, "mean_states_per_eV_per_atom_in_ranges_from_the_fermi_level": {"−1.5 to 0 eV": 0.029, "−0.3 to 0 eV": 0.088, "0 to 0.3 eV": 0.15, "0 to 1.5 eV": 0.34}, "shares_at_the_fermi_level_percent": {"Nb 4d": 80, "O 2p": 10, "Ta 5d": 7, "Ba 5d": 1, "the rest": 1}, "states_at_the_fermi_level_per_eV_per_atom_of_its_element": {"Ba 5d": 0.009, "Ta 5d": 0.14, "Nb 4d": 0.38, "O 2p": 0.012}}, "ground_state": {"method": "r²SCAN", "program": "our DFT code", "energy_above_hull_meV_per_atom": 0, "magnetic_order": "none"}, "notes_on_the_results": {"notes": ["Within 1.5 eV of the Fermi level the density of states, per eV and atom and averaged over about 0.1 eV, is highest (0.62) at +1.25 eV. Unaveraged, it is under 0.002, as in a gap or a very light band, from about −2.85 to −0.50 eV.", "The remaining notes are on the crystal's structure and ground state.", "The ground state's Fermi level lies about 0.5 eV above a gap of about 2.4 eV, with 2 electrons between them for every 46 atoms. A functional without exact exchange, or a high symmetry, can spread out a carrier that the real crystal traps."]}, "run_times": {"this_property": ["Our DFT code, r²SCAN single point with density of states, 2 runs (46 atoms, 81 k-points, 612-point k-mesh for the density of states): 1.8 to 3.4 min each on 16 vCPUs.", "Of these, the runs added for the analysis of the shells (methods run: r²SCAN) used 28 vCPU-minutes.", "Of these, the runs added for the analysis of the Fermi level (methods run: r²SCAN) used 55 vCPU-minutes.", "A calculation may also rest on runs that weren't added for it."]}}